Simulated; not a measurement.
{"formula": "NiPd4Cu5", "space_group": "P4/mmm", "property": "plasma frequency and Fermi velocity", "method": {"name": "r²SCAN", "program": "The DFT code and BoltzTraP2 26.3.1", "known_error": "In our tests on 28 metals, its plasma frequencies missed the measured ones by 13% in the median and were mostly too high, most of all in the magnets Fe and FeSn, at 1.7 and 2.6 times the measured."}, "notes": ["BoltzTraP2 interpolated the bands from 1020 irreducible k-points. The sums over the Fermi surface are at 300 K, without spin–orbit coupling. The plasma frequency is Drude's, unscreened. All electrons are taken to have one mean free path λ, which isn't calculated. Correlations that make electrons heavier are left out.", "These are the figures of the magnetic order that is given, and can change much with that order.", "The remaining notes are on the crystal's structure and ground state.", "r²SCAN can give a metal moments that are too large, or that the real one lacks, and can choose the wrong order."], "caution": "The crystal's structure or ground state is in some doubt; see the notes after the results.", "structure": {"cell": {"a": 2.951, "c": 14.696}, "sites": [["Ni", "1a", 0, 0, 0], ["Pd", "2g", 0, 0, 0.1897], ["Pd", "2g", 0, 0, 0.3967], ["Cu", "1d", 0.5, 0.5, 0.5], ["Cu", "2h", 0.5, 0.5, 0.087], ["Cu", "2h", 0.5, 0.5, 0.2938]], "relaxed_in": "r²SCAN", "starting_structure": "a calculated one from the Alexandria database"}, "values": {"plasma_frequency_eV": 5.02, "rms_fermi_velocity_1e5_m_per_s": 4.61, "resistivity_times_mean_free_path_1e-16_ohm_m2": 12.3, "lowest_plasma_frequency_eV": 4.84, "highest_plasma_frequency_eV": 5.1, "resistivity_times_mean_free_path_along_best_axis_1e-16_ohm_m2": 11.7, "resistivity_times_mean_free_path_along_worst_axis_1e-16_ohm_m2": 13.7, "spin_polarisation_of_current_percent": 33}, "ground_state": {"method": "r²SCAN", "program": "dft", "energy_above_hull_meV_per_atom": 35, "magnetic_order": "ferromagnetic", "kind_of_order_is_decided_in_this_method": false}, "notes_on_the_results": {"notes": ["The plasma frequency is 5.10 eV in the ab plane and 4.84 along c, with a root mean square of 5.02.", "The resistivity times λ is 11.7 × 10⁻¹⁶ Ω m² in the ab plane and 13.7 along c, with a harmonic mean of 12.3.", "The mean plasma frequency is 4.10 eV for the majority spin and 2.89 eV for the minority spin, which add in squares. In these sums the two spins have 0.12 and 0.46 states per eV and atom, with root-mean-square velocities of 8.21 and 2.99 × 10⁵ m/s. With one relaxation time, the current's spin polarisation is 33%, in favour of the majority spin.", "The remaining notes are on the crystal's structure and ground state.", "The magnetic order is undecided, since the lowest states are too close to rank with confidence."]}, "run_times": {"this_property": ["r²SCAN single point with band energies, 10 runs (10 atoms, 1,024 k-points, spin-polarised): from 20 s (bands at 77 k-points) to 51 s (bands at 340 k-points) on 16 vCPUs (AMD EPYC), summing to 6.3 min.", "BoltzTraP2, band interpolation and Boltzmann transport, 4 runs (10 atoms): from 14 s (25 bands, 77 irreducible k-points) to 28 s (27 bands, 1,020 irreducible k-points) on 4 vCPUs (AMD EPYC), summing to 76 s.", "Together these used 1.8 vCPU-hours."]}}